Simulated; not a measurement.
{"formula": "Cs2Pb(SeO3)2", "space_group": "R-3m", "property": "refractive index and optical absorption", "method": {"name": "r²SCAN with spin–orbit coupling, by independent particles, with the shift that would give HSE06's gap without the coupling, and without excitons, local fields or phonons", "program": "dft", "known_error": "In our tests it missed 15 measured gaps of compounds of Tl, Pb or Bi by 0.4 eV on average, mostly too low, and eight refractive indices were 4% too high."}, "notes": ["Each transition is smeared by 0.1 eV, which limits how well an onset is placed.", "Local fields, which are strong in a molecule or a molecular ion, would lower the index most along its bonds, and can halve the birefringence.", "The remaining notes are on the crystal's structure and ground state.", "The gap in r²SCAN is typically 20 to 30% too narrow, by our tests.", "With spin–orbit coupling a gap in r²SCAN is usually too narrow, so it needn't be nearer the real one than the gap without."], "values": {"refractive_index_at_long_wavelengths": 1.86, "electronic_permittivity": 3.46, "refractive_index_at_589_nm": 1.91, "refractive_index_at_589_nm_by_polarisation": {"across c": 1.95, "along c": 1.82}, "birefringence_at_long_wavelengths": 0.116, "birefringence_at_589_nm": 0.127, "abbe_number": 27, "onset_of_direct_absorption_at_1_per_μm_eV": 4.47, "onset_above_band_gap_eV": 0.51, "onset_of_direct_absorption_at_10_per_μm_eV": 4.62, "direct_absorption_at_589_nm_per_μm": 0, "efficiency_of_an_ideal_solar_cell_0.5_μm_thick_by_direct_absorption_percent": 0.0}, "structure": {"cell": {"a": 6.082, "c": 21.251}, "sites": [["Cs", "6c", 0, 0, 0.1995], ["Pb", "3a", 0, 0, 0], ["Se", "6c", 0, 0, 0.3781], ["O", "18h", 0.1468, 0.8532, 0.5885]], "relaxed_in": "r²SCAN", "starting_structure": "a calculated one, made by putting other elements into a structure from the Materials Project or the Crystallography Open Database and relaxing it with the learned potential PET-OMat"}, "ground_state": {"method": "r²SCAN", "program": "dft", "energy_above_hull_meV_per_atom": 0, "magnetic_order": "none"}, "notes_on_the_results": {"notes": ["Every transition is moved up by 0.83 eV, which without the coupling would make the least direct gap 4.68 eV, as in HSE06. The coupling narrows r²SCAN's least direct gap by 0.32 eV, to 3.53 eV, which the shift makes 4.36 eV. It narrows r²SCAN's band gap by 0.34 eV, and the same change turns the 4.29 eV in HSE06 into 3.96 eV.", "Some polarisation reaches 1 per μm at 4.36 eV, and at 4.54 eV all of them do, a spread of 0.18 eV. By axis, it is first reached at 4.54 eV across c and 4.36 eV along c.", "Up to 11 eV, the mean ε₂, smoothed by 0.1 eV, has 5 peaks, of which the lowest in energy and the most prominent are 2.5 at 4.8 eV, 3.9 at 6.2 eV, 3.8 at 6.9 eV and 3.3 at 10.6 eV.", "Without the coupling, by the same functional and shift, absorption would reach 1 per μm at 4.81 eV, which is 0.52 eV above its band gap of 4.29 eV; the spread between polarisations would be 0.37 eV; the index at 589 nm would be 1.89; the Abbe number would be 30.7; a film's efficiency would be 0.0%."]}, "run_times": {"this_property": ["r²SCAN single point (11 atoms, 50 k-points): 8 s on 4 vCPUs (Intel Xeon).", "HSE06 single point with band energies (11 atoms, 25 k-points, bands at 4 k-points): 10 s on 16 vCPUs (AMD EPYC).", "r²SCAN+SOC single point with band energies (11 atoms, 50 k-points, with a search for the band edges over many further k-points): 8 s on 16 vCPUs (AMD EPYC).", "r²SCAN+SOC single point with independent-particle optics (11 atoms, 108 k-points, 6,912-point k-mesh for the optics, 188 bands): 5.8 min on 16 vCPUs (AMD EPYC).", "r²SCAN single point with independent-particle optics (11 atoms, 108 k-points, 6,912-point k-mesh for the optics, 94 bands): 34 s on 16 vCPUs (AMD EPYC).", "r²SCAN single point with independent-particle optics (11 atoms, 108 k-points, 94 bands, k·p interpolation between the k-points): 42 s on 4 vCPUs (Intel Xeon).", "Together these used 1.8 vCPU-hours."]}}